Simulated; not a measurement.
{"formula": "AgZn2In", "space_group": "Cm", "property": "Bader charges", "method": {"name": "r²SCAN, with Bader's analysis of the density", "program": "our DFT code", "known_error": "In our tests on over 100 crystals, our DFT code's and VASP's mean charges of an element differed by 0.01 e in the median, and by about 0.3 e at most, in perchlorates, where our DFT code's match a calculation with all the electrons."}, "notes": ["A Bader charge is not an oxidation state: in a salt it's usually smaller, and in an alloy it also counts how the atoms share the space.", "Our own script averages the atoms' charges, and gives any maximum of the density on a bond between two like atoms of a non-metal or metalloid to those atoms.", "Electrons between the atoms, as in an electride, count as an atom's unless the density has a maximum there."], "values": {"mean_charges_e": {"Ag": -0.34, "Zn": 0.08, "In": 0.18}, "mean_basin_volumes_Å3": {"Ag": 19.9, "Zn": 15.8, "In": 20.6}}, "structure": {"cell": {"a": 8.886, "b": 3.649, "c": 4.582, "beta": 103.43}, "sites": [["Ag", "2a", 0, 0, 0], ["Zn", "2a", 0.2572, 0, 0.7802], ["Zn", "2a", 0.5127, 0, 0.5597], ["In", "2a", 0.7546, 0, 0.2846]], "relaxed_in": "r²SCAN", "starting_structure": "a calculated one from the Alexandria database"}, "ground_state": {"method": "r²SCAN", "program": "our DFT code", "energy_above_hull_meV_per_atom": 106, "magnetic_order": "none"}, "run_times": {"this_property": ["Our DFT code, r²SCAN single point with Bader charges (4 atoms, 2,880 k-points): 23 s on 16 vCPUs (AMD EPYC)."]}}